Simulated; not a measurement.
{"formula": "FeHfCl6", "space_group": "C2/c", "property": "lattice thermal conductivity", "of": {"temperature_K": 300}, "method": {"name": "harmonic phonons by finite displacements in r²SCAN+U+rVV10", "program": "Our DFT code for the forces and phonopy 4.13 for the interpolation, with our own scripts for the force constants and sums", "known_error": "In our tests of r²SCAN, 11 of 136 crystals with a measured structure had an imaginary mode, and in 7 crystals whose lowest mode was at 20i to 73i cm⁻¹, VASP's lay within 9 cm⁻¹ of it."}, "notes": ["The values leave out spin–orbit coupling.", "The remaining notes are on the crystal's structure and ground state.", "The crystal's structure is within 0.1 Å of space group P-31c.", "In our tests on five chlorides and bromides, the gap in r²SCAN with a U was up to 1.5 eV too narrow.", "r²SCAN+U+rVV10 can choose the wrong magnetic order, or give one to a crystal that really has none.", "With a U, an order of the d orbitals can distort a crystal far more than it really does."], "caution": "Some of these results are doubtful; see the notes after them.", "values": {"conductivity_W_per_m_K": null}, "structure": {"cell": {"a": 6.262, "b": 10.839, "c": 11.688, "beta": 90.21}, "sites": [["Fe", "4e", 0, 0.0005, 0.25], ["Hf", "4e", 0, 0.3363, 0.25], ["Cl", "8f", 0.1467, 0.1691, 0.3695], ["Cl", "8f", 0.1721, 0.4893, 0.3724], ["Cl", "8f", 0.1773, 0.1581, 0.8695]], "relaxed_in": "r²SCAN+U+rVV10 (U = 2.5 eV on Fe)", "starting_structure": "a measured one from the Crystallography Open Database"}, "ground_state": {"method": "r²SCAN+U+rVV10", "program": "our DFT code", "energy_above_hull_meV_per_atom": 0, "magnetic_order": "antiferromagnetic", "kind_of_order_is_decided_in_this_method": false}, "notes_on_the_results": {"notes": ["No conductivity was calculated, since the Boltzmann equation needs every phonon to be real.", "There are imaginary modes at 6 of the 6 wavevectors that were calculated. The lowest calculated mode is 155i cm⁻¹ at Γ. It has 59% of its kinetic energy on Cl, 23% on Hf and 19% on Fe. So the crystal would distort at 0 K, unless zero-point motion prevents it. Heat can make such a structure stable, which harmonic phonons can't show.", "Its d or f orbitals are ordered, and how its modes split depends on which of their states the search found.", "The remaining notes are on the crystal's structure and ground state.", "The crystal's relaxation began in space group P-31c with 16 atoms in the primitive cell, and didn't keep that symmetry.", "The magnetic order is undecided, since the lowest states are too close to rank with confidence."]}, "run_times": {"this_property": ["Our DFT code, r²SCAN+U+rVV10 single point, 112 runs (spin-polarised): from 31 s (16 atoms, 64 k-points) to 6.5 min (32 atoms, 32 k-points) on 16 vCPUs (AMD EPYC), summing to 5.7 h.", "Our DFT code, PBEsol+U single point, 4 runs (16 atoms, spin-polarised): from 13 s to 2.1 min (both of those: 24 k-points) on 4 vCPUs (Intel Xeon), summing to 3.1 min.", "Our DFT code, PBEsol+U search for the lowest filling of the orbitals, 2 runs (16 atoms, spin-polarised, light settings): 28 s (9 k-points) and 98 s (12 k-points) on 4 vCPUs (Intel Xeon 6975P-C).", "Our DFT code, PBEsol+U relaxation (16 atoms, 24 k-points, spin-polarised, 9 steps): 32 s on 16 vCPUs (AMD EPYC).", "Our DFT code, PBEsol+U relaxation (16 atoms, 24 k-points, spin-polarised, 2 steps): 26 s on 4 vCPUs (Intel Xeon 6975P-C).", "Our DFT code, PBEsol+U relaxation (16 atoms, 108 k-points, spin-polarised, 2 steps): 4 s on one H100 GPU.", "Our DFT code, PBEsol+U single point with band energies, 3 runs (16 atoms, 108 k-points, spin-polarised): from 92 s (bands at 26 k-points) to 1.7 min (bands at 51 k-points) on 4 vCPUs (Intel Xeon), summing to 4.9 min.", "Our DFT code, PBEsol+U DFPT permittivity and Born charges with their ground state (16 atoms, 48 k-points, spin-polarised): 94 s on one H100 GPU.", "phonopy, phonon spectrum and thermal properties from given force constants (16 atoms): 4 s on 4 vCPUs (AMD EPYC).", "phonopy, phonon density of states from given force constants (16 atoms): 2 s on 4 vCPUs (AMD EPYC).", "Together these used 92 vCPU-hours and 98 s of an H100."]}}